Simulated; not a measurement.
{"formula": "Zn0.867Mg0.133O", "space_group": "P6_3mc", "property": "random alloy", "of": {"alloy": "Zn1-xMgxO", "x": 0.133}, "method": {"name": "r²SCAN on a special quasirandom cell of 120 atoms, at 0 K and without the entropy of mixing; the gap is HSE06's without spin–orbit coupling, self-consistent on one k-point, plus what a dense mesh adds in the end members, and with degenerate band edges averaged", "program": "The DFT code, and icet 4.0 for the arrangement", "known_error": "In our tests on 31 oxides and halides of Zn, Cd, Ga, In, Ge, Sn or Sb, HSE06's gap was nearly always narrower than the measured one, by 0.55 eV on average; in 15 alloys, mostly of tetrahedral semiconductors, its bowing was 0.2 eV off on average."}, "notes": ["The gap with spin–orbit coupling is HSE06's, less the 0.02 eV that the coupling takes from the end members' gaps in r²SCAN, in proportion.", "Among measured and predicted phases the hull is of ZnO (P6_3mc) and MgO (Fm-3m), and lies 15 meV per atom below the end members in this structure, from which the mixing energy is taken.", "The distances are means over each shared site's 4 nearest atoms.", "The formation energy is relative to hcp Zn, hcp Mg and O₂ molecules.", "Our list of phases has no other structure of this formula, so none was compared."], "structure": {"cell": {"a": 3.239, "c": 5.198}, "sites": [[{"Zn": 0.867, "Mg": 0.133}, "2b", "1/3", "2/3", 0], ["O", "2b", "1/3", "2/3", 0.3809]], "relaxed_in": "r²SCAN", "starting_structure": "one between the relaxed ZnO and MgO, both begun in the structure of ZnO, which is a measured one from the Crystallography Open Database"}, "values": {"band_gap_eV": 2.83, "band_gap_with_spin_orbit_eV": 2.81, "gap_type": "direct", "valence_top_at": "Γ", "conduction_bottom_at": "Γ", "bowing_at_this_x_eV": 0.42, "end_members_gaps_in_this_structure_eV": {"ZnO": 2.53, "MgO": 5.15}, "mixing_energy_meV_per_atom": -1.9, "interaction_parameter_eV_per_shared_site": -0.032, "formation_energy_eV_per_atom": -1.801, "density_g_per_cm3": 5.34, "volume_Å3_per_atom": 11.81, "volume_above_vegards_law_percent": 0.0, "mean_nearest_neighbour_distances_Å": {"Zn–O": 1.97, "Mg–O": 1.96}}, "ground_state": {"method": "r²SCAN", "program": "dft", "energy_above_hull_meV_per_atom": 13}, "notes_on_the_results": {"notes": ["The structure is the supercell's average, in ZnO's symmetry, and the atoms lie up to 0.02 Å from its sites. A learned potential took the relaxation's first steps, and DFT finished it."]}, "run_times": {"this_property": ["r²SCAN single point, 7 runs (4 atoms): from 4 s (968 k-points) to 8 s (240 k-points) on 4 vCPUs, summing to 40 s.", "r²SCAN relaxation, 4 runs (4 atoms): from 4 s (245 k-points, 5 steps) to 5 s (144 k-points, 2 steps) on 4 vCPUs, summing to 19 s.", "r²SCAN relaxation (120 atoms, 2×2×2 k-mesh, 4 steps): 80 s on 16 vCPUs (AMD EPYC).", "r²SCAN single point with band energies, 6 runs (4 atoms): from 3 s (30 k-points, bands at 2 k-points) to 6 s (245 k-points, bands at 125 k-points) on 4 vCPUs, summing to 25 s.", "r²SCAN single point with band energies (120 atoms, 1 k-point, bands at 1 k-point): 13 s on 16 vCPUs (AMD EPYC).", "The learned potential PET-MAD, first guess at the structure, which DFT may not use (4 atoms): 16 s on 4 vCPUs (Intel Xeon).", "The learned potential PET-MAD, relaxations of the shaken end members, with the choice of their supercell (120 atoms): 40 s on 4 vCPUs (Intel Xeon).", "HSE06 single point with band energies, 4 runs (4 atoms, bands at 2 k-points): from 4 s (30 k-points) to 9 s (144 k-points) on 16 vCPUs (AMD EPYC), summing to 28 s.", "icet and the learned potential PET-MAD, search for a special quasirandom structure, and its relaxation to start DFT from (120 atoms): 53 s on 4 vCPUs (AMD EPYC).", "r²SCAN+SOC single point with band energies, 2 runs (4 atoms, 30 k-points, bands at 2 k-points): 7 s each on 4 vCPUs (AMD EPYC).", "HSE06 single point with unfolded bands (120 atoms, 1 k-point, bands at 1 k-point): 7.5 min on 16 vCPUs (AMD EPYC).", "Together these used 2.8 vCPU-hours.", "Its runs, timed or not, include those on its pure end members."]}}